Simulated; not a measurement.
{"formula": "Cu", "space_group": "Fm-3m", "property": "dilute substitutional solute", "of": {"solute": "Mo"}, "method": {"name": "r²SCAN supercell, relaxed in a fixed cell and corrected for its strain", "program": "dft", "known_error": "In pure non-magnetic metals, plain r²SCAN missed 22 measured heats of solution by 0.13 eV on average and up to 0.5, 32 changes of volume by 0.6 Å³ and up to 3.8, with transition metals' the worst, and 18 bindings with a vacancy by 0.07 eV and up to 0.2, and all three heats at saturation were 0.3 to 0.7 eV too high."}, "notes": ["One atom of Mo took the place of one of Cu in a supercell of 64 atoms that repeats every 10.1 Å, and the atoms were relaxed in the fixed cell.", "No site between the atoms was calculated. Each relaxation kept its starting symmetry, so a lower form with less would have been missed. Zero-point motion and the entropy of vibrations are left out."], "caution": "Some of these results are doubtful; see the notes after them.", "structure": {"cell": {"a": 3.577}, "sites": [["Cu", "4a", 0, 0, 0]], "relaxed_in": "r²SCAN", "starting_structure": "a measured one from the Crystallography Open Database"}, "values": {"replaces": "Cu", "heat_of_solution_from_its_element_eV": 2.08, "heat_of_solution_at_saturation_eV": 2.08, "change_of_volume_Å3_per_solute_atom": 6.5, "solute_moment_μB": 1.2, "strongest_binding_with_a_neighbouring_vacancy_eV": 0.02}, "ground_state": {"method": "r²SCAN", "program": "dft", "energy_above_hull_meV_per_atom": 0, "magnetic_order": "none"}, "notes_on_the_results": {"notes": ["Its heat of solution is 2.08 eV, counted from bcc Mo (space group Im-3m). None of the compounds of Mo that were calculated would form first, so the heat at saturation is the same. The higher that is, the less dissolves.", "Relaxing moves the nearest atoms: 12 Cu by 0.05 Å outwards on average. By the cell's stress and the host's bulk modulus, each atom of Mo would swell the crystal by 6.5 Å³, or 57% of a mean atom's volume. For the fixed cell's strain, 0.02 eV has been taken off its energy there. The Mo has a moment of 1.24 μB. A real solute's may fluctuate or be screened, which this calculation can't show, and its size and heat depend on it. The cell has a net moment of 2.57 μB, along the solute's.", "Its binding energy with a vacancy of Cu at 2.53 Å is 0.02 eV, which is too little to tell from none. There the Mo moves 0.16 Å towards the empty site. That is counted from the solute and the vacancy in cells of their own, with every cell corrected for its strain.", "With the vacancy, the cell has a net moment of 2.8 μB, which the real crystal may lack, and the binding energy is that of this magnetic state.", "The remaining notes are on the crystal's structure and ground state.", "Only estimates put some other structures of this formula higher, so one may still be lower. They rest partly on a stored DFT result in the DFT code's r²SCAN+rVV10, shifted by a fit to the scale of the DFT code's r²SCAN, and partly on structures that a learned potential relaxed, and DFT didn't."]}, "run_times": {"this_property": ["Choice of a supercell: 6 s on 16 vCPUs (AMD EPYC).", "r²SCAN single point, 3 runs (1 atom, 24×24×24 k-mesh): 4 to 5 s each on 4 vCPUs (AMD EPYC), summing to 14 s.", "r²SCAN single point, 7 runs: from 35 s (63 atoms, 3×3×3 k-mesh, spin-polarised) to 8.9 min (63 atoms, 6×6×6 k-mesh, spin-polarised) on 16 vCPUs (AMD EPYC), summing to 18 min.", "r²SCAN relaxation in a fixed cell, 8 runs (3×3×3 k-mesh): from 21 s (64 atoms, 4 steps) to 2.7 min (63 atoms, spin-polarised, 4 steps) on 16 vCPUs (AMD EPYC), summing to 8.6 min.", "Together these used 7.1 vCPU-hours.", "Its runs, timed or not, include those on the perfect crystal, but not any shared ones behind its elements' energies and its competing phases."]}}